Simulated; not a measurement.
{"formula": "Fe2Ni9Ir", "space_group": "P4/mmm", "property": "relaxed structure and formation energy", "method": {"name": "r²SCAN", "program": "dft", "known_error": "On magnetic metals in our tests, it missed measured formation enthalpies by 0.08 eV per atom and volumes by 2% on average. Its competing phases and elements may have used any of our builds. Put on one zero, their energies agreed within 0.13 meV per atom in nine of ten, but about one magnetic run in fifty ended in another state."}, "notes": ["A learned potential took the relaxation's first steps, and DFT finished it. No distortion of lower symmetry was looked for, except any that an order of spins or orbitals brings, so the crystal may be unstable against one.", "The values with spin–orbit coupling rest on a further run, with no atom moved and the spins started along c. All the others leave it out.", "The hull is built from a list of measured and predicted phases of these elements, in the same method. Most of those were relaxed by a learned potential and then loosely by DFT, which in a few left the potential's cell as it was.", "In our tests the cohesive energies of 22 transition metals missed by 0.4 eV per atom on average, and a compound carries its elements' errors in proportion.", "The states at the Fermi level are averaged over about 0.1 eV.", "A label such as Ni1 counts that element's sites, in the structure's order.", "The formation energy is relative to ferromagnetic bcc Fe, ferromagnetic fcc Ni and fcc Ir.", "Our list of phases has no other structure of this formula, so none was compared.", "r²SCAN puts the magnetic metals Cr, Fe and Co too low in energy beside many of their compounds, so one that has been made can seem unstable, most of all where that element is among its competing phases. In our tests, the formation energies of CoSb, Co₂P, Zr₂Co, HfCo₂, FeGe, FeSi and Cr₃Si lay about 0.1 to 0.2 eV per atom above measured ones, but those of Pt's alloys with Cr or Fe (CrPt₃, FePt, FePt₃ and Fe₃Pt) lay about as far below.", "The magnetic orders were compared without spin–orbit coupling, which is strong on Ir, and can change which is lowest.", "r²SCAN can give a metal moments that are too large, or that the real one lacks, and can choose the wrong order."], "values": {"formation_energy_eV_per_atom": -0.065, "energy_above_hull_meV_per_atom": 26, "cohesive_energy_eV_per_atom": 4.93, "band_gap_eV": 0.0, "states_at_fermi_level_per_eV_per_atom": 0.87, "unenhanced_sommerfeld_coefficient_mJ_per_K2_per_mol_of_atoms": 2.06, "density_g_per_cm3": 10.34, "volume_Å3_per_atom": 11.13, "magnetic_order": "ferromagnetic", "kind_of_order_is_decided_in_this_method": true, "net_moment_μB_per_formula_unit": 14.09, "formation_energy_with_spin_orbit_eV_per_atom": -0.067, "band_gap_with_spin_orbit_eV": 0.0, "states_at_fermi_level_with_spin_orbit_per_eV_per_atom": 0.89, "dimensions_of_bonding": 3, "is_polar": false, "nearest_neighbours_Å": {"Fe–Ni": 2.48, "Ni–Ni": 2.48, "Ni–Ir": 2.5}, "neighbours": {"Fe": "12 Ni (4 at 2.48, 4 at 2.49 and 4 at 2.50 Å) [cuboctahedron]", "Ni1": "4 Ir at 2.50 Å and 8 Ni at 2.55 Å [cuboctahedron]", "Ni2": "4 Fe at 2.48 Å and 8 Ni (4 at 2.49 and 4 at 2.50 Å) [cuboctahedron]", "Ni3": "8 Ni (4 at 2.48 and 4 at 2.49 Å) and 4 Fe at 2.50 Å [cuboctahedron]", "Ni4": "8 Ni (2 at 2.48, 4 at 2.50 and 2 at 2.55 Å), 2 Fe at 2.49 Å and 2 Ir at 2.55 Å [cuboctahedron]", "Ir": "12 Ni (4 at 2.50 and 8 at 2.55 Å) [cuboctahedron]"}, "shortest_distances_of_other_pairs_Å": {"Fe–Fe": 3.47, "Ir–Ir": 3.54, "Fe–Ir": 3.59}, "lowest_mixture_of_other_formulas": [{"formula": "FeNi3", "space_group": "Pm-3m", "share_of_atoms": 0.533, "formation_energy_eV_per_atom": -0.13, "structure_is_from": "the Materials Project"}, {"formula": "FeNi8", "space_group": "I4/mmm", "share_of_atoms": 0.3, "formation_energy_eV_per_atom": -0.06, "structure_is_from": "Alexandria"}, {"formula": "NiIr", "space_group": "I4_1/amd", "share_of_atoms": 0.167, "formation_energy_eV_per_atom": -0.021, "structure_is_from": "Alexandria"}], "energy_above_that_mixture_meV_per_atom": 26}, "structure": {"cell": {"a": 3.542, "c": 10.651}, "sites": [["Fe", "2g", 0, 0, 0.337], ["Ni", "1c", 0.5, 0.5, 0], ["Ni", "2e", 0, 0.5, 0.5], ["Ni", "2h", 0.5, 0.5, 0.3357], ["Ni", "4i", 0, 0.5, 0.1725], ["Ir", "1a", 0, 0, 0]], "relaxed_in": "r²SCAN", "before_relaxation": {"source": "a calculated one from the Alexandria database", "space_group": "P4/mmm", "cell": {"a": 3.572, "c": 10.744}, "sites": [["Fe", "2g", 0, 0, 0.337], ["Ni", "1c", 0.5, 0.5, 0], ["Ni", "2e", 0, 0.5, 0.5], ["Ni", "2h", 0.5, 0.5, 0.336], ["Ni", "4i", 0, 0.5, 0.1728], ["Ir", "1a", 0, 0, 0]]}}, "run_times": {"relaxation_and_ground_state": ["The learned potential PET-OMat, first guess at the structure, which DFT may not use (12 atoms): 12 s on 4 vCPUs (AMD EPYC).", "r²SCAN single point, 5 runs (12 atoms): from 11 s to 45 s (both of those: 256 k-points, spin-polarised, light settings) on 4 vCPUs, summing to 2.4 min.", "r²SCAN single point, 8 runs (spin-polarised): from 10 s (24 atoms, 128 k-points, light settings) to 95 s (48 atoms, 64 k-points, light settings) on 16 vCPUs, summing to 4.4 min.", "r²SCAN relaxation, 3 runs (spin-polarised): from 22 s (24 atoms, 144 k-points, 5 steps) to 45 s (24 atoms, 144 k-points, 6 steps) on 16 vCPUs, summing to 1.8 min.", "r²SCAN single point, 5 runs (24 atoms, 128 k-points, spin-polarised, light settings): 15 to 50 s each on 16 vCPUs, summing to 2.9 min.", "r²SCAN single point with band energies (12 atoms, 726 k-points, bands at 164 k-points, spin-polarised): 37 s on 16 vCPUs (Intel Xeon).", "r²SCAN single point with density of states (12 atoms, 128 k-points, 1,024-point k-mesh for the density of states, spin-polarised): 13 s on 16 vCPUs (AMD EPYC).", "r²SCAN+SOC single point with density of states (12 atoms, 128 k-points, 1,024-point k-mesh for the density of states): 74 s on 16 vCPUs (AMD EPYC).", "Together these used 3.2 vCPU-hours."]}}